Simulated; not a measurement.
{"formula": "MgZrPdAu", "space_group": "F-43m", "property": "orbital make-up of the electronic states", "method": {"name": "r²SCAN, with Löwdin's projections of the states", "program": "our DFT code", "known_error": "In our tests on 61 crystals, our DFT code and VASP agreed within 0.05 eV on a centre and 1 point on a share nine times in ten, but another choice of orbitals often changes a share by 10 to 60% of itself, and typically moves a centre by 0.1 eV, or by 0.3 for an early metal's d and 0.7 for a metal's p."}, "notes": ["Our DFT code projects the states on free atoms' orbitals, made orthogonal by Löwdin's method, and our own script averages over energy, so counts and shares are approximate.", "A shell's centre is the mean energy of the middle 80% of its filled states, over all its element's atoms, and its marks are the means around their 10% and 90% points. Its count includes its share of the bonds, so a formally empty shell has one too.", "Energies are from the Fermi level, and states are counted down to −12 eV, or −17 for Zr 4d. A shell may have gaps between its marks, so its centre is a mean and needn't be a level. Weight in a distant band can pull a mark far out, and the centre too.", "Densities of states are of both spins, and are converged to about 5%, except beside narrow peaks and in dips. Those at the Fermi level are averaged over about 0.1 eV, so beside a steep edge they take in its tail.", "The rest of the states lies in shells that aren't named, such as most elements' outer s, or in no orbital, as between the atoms. Most metals' empty p shells aren't projected on, so their neighbours' counts and shares take in part of that weight.", "These states are calculated without spin–orbit coupling, which would split Au 5d."], "values": {"filled_shells": {"Zr 4d": {"electrons_per_atom": 3.2, "centre_eV": -2.55, "lower_mark_eV": -5.7, "upper_mark_eV": -0.3}, "Pd 4d": {"electrons_per_atom": 9.4, "centre_eV": -3.33, "lower_mark_eV": -4.6, "upper_mark_eV": -2.2}, "Au 5d": {"electrons_per_atom": 9.6, "centre_eV": -5.42, "lower_mark_eV": -5.9, "upper_mark_eV": -4.1}}, "states_at_the_fermi_level_per_eV_per_atom": 0.6, "mean_states_per_eV_per_atom_in_ranges_from_the_fermi_level": {"−1.5 to 0 eV": 0.52, "−0.3 to 0 eV": 0.57, "0 to 0.3 eV": 0.67, "0 to 1.5 eV": 0.48}, "shares_at_the_fermi_level_percent": {"Zr 4d": 56, "Pd 4d": 11, "Au 5d": 5, "the rest": 27}, "states_at_the_fermi_level_per_eV_per_atom_of_its_element": {"Zr 4d": 1.34, "Pd 4d": 0.27, "Au 5d": 0.13}}, "structure": {"cell": {"a": 6.606}, "sites": [["Mg", "4a", 0, 0, 0], ["Zr", "4b", 0.5, 0.5, 0.5], ["Pd", "4c", 0.25, 0.25, 0.25], ["Au", "4d", 0.75, 0.75, 0.75]], "relaxed_in": "r²SCAN", "starting_structure": "a calculated one from the Open Quantum Materials Database"}, "ground_state": {"method": "r²SCAN", "program": "our DFT code", "energy_above_hull_meV_per_atom": 8, "magnetic_order": "none"}, "notes_on_the_results": {"notes": ["Within 1.5 eV of the Fermi level the density of states, per eV and atom and averaged over about 0.1 eV, is highest (0.72) at the upper end of that range. Within 1.5 eV of the Fermi level it is lowest (0.28) at +0.80 eV."]}, "run_times": {"this_property": ["Our DFT code, r²SCAN single point with density of states (4 atoms, 9×9×9 k-mesh, 17×17×17 k-mesh for the density of states): 18 s on 4 vCPUs (AMD EPYC)."]}}